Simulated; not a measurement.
{"formula": "V5Cr4Pd", "space_group": "P4/mmm", "property": "electric field gradients and quadrupole couplings", "method": {"name": "r²SCAN", "program": "our DFT code", "known_error": "In our tests on 74 crystals, none a known magnet or with a U, 83 quadrupole couplings lay typically 10% from the measured ones, but small ones can be far off, and in four salts with nearly degenerate d orbitals Fe's Mössbauer splittings were mostly 1.6 to 3 times too large."}, "notes": ["The gradients are for atoms at rest. Vzz is the tensor's principal value of largest size. A coupling is the size of eQVzz/h, for the isotope's tabulated quadrupole moment Q (Stone, IAEA, INDC(NDS)-0833, 2021). A site's number counts its element's sites in the structure's order.", "The gradient at Pd is what is left of large parts that cancel. In our repeats of gradients over 0.3 × 10²¹ V/m² that passed our other checks, our DFT code's and VASP's sizes differed by over a quarter at 3 of 36 sites of Pd and 12 of 55 of Pt.", "The gradients are those of the magnetic state, whose order, uneven filling of the orbitals or slight distortion can give a site a gradient or an asymmetry that the structure's symmetry forbids. Where it makes a site's atoms differ, the largest is given. An NQR line leaves out the hyperfine field of that order, which would split it.", "The remaining notes are on the crystal's structure and ground state.", "r²SCAN puts the magnetic metals Cr, Fe and Co too low in energy beside many of their compounds, so one that has been made can seem unstable, most of all where that element is among its competing phases.", "r²SCAN can give a metal moments that are too large, or that the real one lacks, and can choose the wrong order."], "caution": "Some of these results are doubtful; see the notes after them.", "values": {"sites": {"V1": {"Vzz_1e21_V_per_m2": -0.13, "asymmetry": 0.0, "Vzz_axis": "along c", "isotope": "51V", "quadrupole_coupling_size_MHz": 0.168, "highest_NQR_line_MHz": 0.036}, "V2": {"Vzz_1e21_V_per_m2": -0.42, "asymmetry": 0.0, "Vzz_axis": "along c (towards a neighbouring V)", "isotope": "51V", "quadrupole_coupling_size_MHz": 0.523, "highest_NQR_line_MHz": 0.112}, "V3": {"Vzz_1e21_V_per_m2": 0.89, "asymmetry": 0.0, "Vzz_axis": "along c", "isotope": "51V", "quadrupole_coupling_size_MHz": 1.11, "highest_NQR_line_MHz": 0.239}, "Cr1": {"Vzz_1e21_V_per_m2": 0.08, "asymmetry": 0.0, "isotope": "53Cr", "quadrupole_coupling_size_MHz": 0.294, "highest_NQR_line_MHz": 0.147}, "Cr2": {"Vzz_1e21_V_per_m2": 1.51, "asymmetry": 0.0, "isotope": "53Cr", "quadrupole_coupling_size_MHz": 5.49, "highest_NQR_line_MHz": 2.75}, "Pd": {"Vzz_1e21_V_per_m2": -4.89, "asymmetry": 0.0, "isotope": "105Pd", "quadrupole_coupling_size_MHz": 78.1, "highest_NQR_line_MHz": 23.4}}}, "structure": {"cell": {"a": 2.961, "c": 14.951}, "sites": [["V", "1a", 0, 0, 0], ["V", "2g", 0, 0, 0.1963], ["V", "2g", 0, 0, 0.3873], ["Cr", "2h", 0.5, 0.5, 0.0981], ["Cr", "2h", 0.5, 0.5, 0.2952], ["Pd", "1d", 0.5, 0.5, 0.5]], "relaxed_in": "r²SCAN", "starting_structure": "a calculated one from the Alexandria database"}, "ground_state": {"method": "r²SCAN", "program": "our DFT code", "energy_above_hull_meV_per_atom": 52, "magnetic_order": "ferrimagnetic"}, "notes_on_the_results": {"notes": ["At V1, a coarser mesh of k-points changes the gradient by 8%.", "By Löwdin's projections, V1's d orbitals hold 3.92 electrons, and dxy + dx²−y² − (dxz + dyz)/2 − dz² is +0.01, with z along the axis of Vzz; V2's d orbitals hold 3.91 electrons, and dxy + dx²−y² − (dxz + dyz)/2 − dz² is +0.01, with z along the axis of Vzz; V3's d orbitals hold 3.88 electrons, and dxy + dx²−y² − (dxz + dyz)/2 − dz² is +0.04, with z along the axis of Vzz. These counts move charge from anions to cations, so they compare only between sites with like neighbours, and to about 0.03 electron. A positive imbalance makes Vzz more positive, but uneven p orbitals, which aren't counted, often outweigh it.", "At Cr1, Cr2 and Pd, a coarser mesh of k-points may change the gradient by up to a quarter, or by 0.04 × 10²¹ V/m² where it is small."]}, "run_times": {"this_property": ["Our DFT code, r²SCAN single point with electric field gradients, 2 runs (10 atoms, spin-polarised): 64 s (1,350 k-points) and 2.4 min (3,136 k-points) on 16 vCPUs (AMD EPYC).", "Our DFT code, r²SCAN single point (10 atoms, 676 k-points, spin-polarised): 1.8 min on 4 vCPUs (AMD EPYC).", "Together these used 62 vCPU-minutes."]}}